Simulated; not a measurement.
{"formula": "LaCu2O4", "space_group": "I4_1/a", "property": "shifts of the vibrations at Γ with pressure", "method": {"name": "harmonic modes at Γ, from force constants by displacements in r²SCAN, in cells with 2% less and more volume, with the shape and atoms relaxed, in the same magnetic order", "program": "The DFT code, with our own scripts for the modes and their slopes", "known_error": "We haven't tested a magnet's slopes against measurement, but in 14 insulators without moments, half of 62 measured slopes, all under 10 cm⁻¹ per GPa, were met within 0.4."}, "notes": ["A Grüneisen parameter is −d ln ν/d ln V, and a slope is that times the frequency over the bulk modulus, both at zero pressure and 0 K.", "In our tests, two codes' Grüneisen parameters differed by up to 0.15 for lines above 170 cm⁻¹, and mostly by up to 0.4 for those from 90 to 150, and none under 90 was compared. For a line near 90 cm⁻¹ that pressure softens fast, they were −5.9 and −4.4.", "Polar modes are taken at their transverse frequencies.", "The magnetic order lowers the symmetry, and so splits some lines. Their means are given.", "The remaining notes are on the crystal's structure and ground state.", "r²SCAN can choose the wrong magnetic order, or give one to a crystal that really has none."], "caution": "The crystal's structure or ground state is in some doubt; see the notes after the results.", "structure": {"origin_choice": 2, "cell": {"a": 5.879, "c": 9.746}, "sites": [["La", "4a", 0, 0.25, 0.125], ["Cu", "8d", 0, 0, 0.5], ["O", "16f", 0.143, 0.0248, 0.3261]], "relaxed_in": "r²SCAN", "starting_structure": "a calculated one from the Alexandria database"}, "values": {"highest_mode_slope_cm-1_per_GPa": 4.5, "highest_mode_gruneisen_parameter": 1.13, "least_gruneisen_parameter_of_modes_from_50_cm-1": -0.07, "modes": [{"frequency_cm-1": 135, "symmetry": "Au", "allowed_in": "infrared", "gruneisen_parameter": 1.1, "slope_cm-1_per_GPa": 1.0, "kinetic_energy_and_motion": "Cu 58%, La 32%"}, {"frequency_cm-1": 146, "symmetry": "Eu", "allowed_in": "infrared", "gruneisen_parameter": 1.3, "slope_cm-1_per_GPa": 1.2, "kinetic_energy_and_motion": "La 48%, Cu 46%"}, {"frequency_cm-1": 149, "symmetry": "Eg", "allowed_in": "Raman", "gruneisen_parameter": 1.2, "slope_cm-1_per_GPa": 1.2, "kinetic_energy_and_motion": "La 99%"}, {"frequency_cm-1": 167, "symmetry": "Bg", "allowed_in": "Raman", "gruneisen_parameter": 1.8, "slope_cm-1_per_GPa": 1.9, "kinetic_energy_and_motion": "La 100%"}, {"frequency_cm-1": 167, "symmetry": "Bu", "allowed_in": "neither Raman nor infrared", "gruneisen_parameter": 0.8, "slope_cm-1_per_GPa": 0.9, "kinetic_energy_and_motion": "Cu 86%"}, {"frequency_cm-1": 179, "symmetry": "Au", "allowed_in": "infrared", "gruneisen_parameter": 1.6, "slope_cm-1_per_GPa": 1.9, "kinetic_energy_and_motion": "Cu 74%, La 21%"}, {"frequency_cm-1": 185, "symmetry": "Bu", "allowed_in": "neither Raman nor infrared", "gruneisen_parameter": 0.61, "slope_cm-1_per_GPa": 0.7, "kinetic_energy_and_motion": "Cu 83%, O 17%"}, {"frequency_cm-1": 187, "symmetry": "Eu", "allowed_in": "infrared", "gruneisen_parameter": -0.07, "slope_cm-1_per_GPa": -0.1, "kinetic_energy_and_motion": "Cu 86%"}, {"frequency_cm-1": 188, "symmetry": "Au", "allowed_in": "infrared", "gruneisen_parameter": 1.45, "slope_cm-1_per_GPa": 1.8, "kinetic_energy_and_motion": "Cu 58%, O 38%"}, {"frequency_cm-1": 250, "symmetry": "Ag", "allowed_in": "Raman", "gruneisen_parameter": 1.85, "slope_cm-1_per_GPa": 3.0, "kinetic_energy_and_motion": "O 100%"}, {"frequency_cm-1": 259, "symmetry": "Eu", "allowed_in": "infrared", "gruneisen_parameter": 1.04, "slope_cm-1_per_GPa": 1.8, "kinetic_energy_and_motion": "Cu 69%, O 23%"}, {"frequency_cm-1": 288, "symmetry": "Eg", "allowed_in": "Raman", "gruneisen_parameter": 1.61, "slope_cm-1_per_GPa": 3.0, "kinetic_energy_and_motion": "O 99%"}, {"frequency_cm-1": 304, "symmetry": "Bg", "allowed_in": "Raman", "gruneisen_parameter": 1.41, "slope_cm-1_per_GPa": 2.8, "kinetic_energy_and_motion": "O 100%"}, {"frequency_cm-1": 322, "symmetry": "Bu", "allowed_in": "neither Raman nor infrared", "gruneisen_parameter": 0.82, "slope_cm-1_per_GPa": 1.7, "kinetic_energy_and_motion": "Cu 93%"}, {"frequency_cm-1": 340, "symmetry": "Eu", "allowed_in": "infrared", "gruneisen_parameter": 1.05, "slope_cm-1_per_GPa": 2.3, "kinetic_energy_and_motion": "O 91%"}, {"frequency_cm-1": 388, "symmetry": "Au", "allowed_in": "infrared", "gruneisen_parameter": 0.99, "slope_cm-1_per_GPa": 2.5, "kinetic_energy_and_motion": "O 85%"}, {"frequency_cm-1": 413, "symmetry": "Eg", "allowed_in": "Raman", "gruneisen_parameter": 1.22, "slope_cm-1_per_GPa": 3.3, "kinetic_energy_and_motion": "O 100%; stretches Cu–O"}, {"frequency_cm-1": 416, "symmetry": "Bg", "allowed_in": "Raman", "gruneisen_parameter": 1.39, "slope_cm-1_per_GPa": 3.8, "kinetic_energy_and_motion": "O 100%"}, {"frequency_cm-1": 418, "symmetry": "Bu", "allowed_in": "neither Raman nor infrared", "gruneisen_parameter": 0.94, "slope_cm-1_per_GPa": 2.6, "kinetic_energy_and_motion": "O 90%"}, {"frequency_cm-1": 454, "symmetry": "Ag", "allowed_in": "Raman", "gruneisen_parameter": 1.35, "slope_cm-1_per_GPa": 4.0, "kinetic_energy_and_motion": "O 100%; stretches Cu–O"}, {"frequency_cm-1": 476, "symmetry": "Eu", "allowed_in": "infrared", "gruneisen_parameter": 1.28, "slope_cm-1_per_GPa": 4.0, "kinetic_energy_and_motion": "O 67%, Cu 33%; stretches Cu–O"}, {"frequency_cm-1": 489, "symmetry": "Bu", "allowed_in": "neither Raman nor infrared", "gruneisen_parameter": 1.4, "slope_cm-1_per_GPa": 4.5, "kinetic_energy_and_motion": "O 81%, Cu 19%; stretches Cu–O"}, {"frequency_cm-1": 494, "symmetry": "Au", "allowed_in": "infrared", "gruneisen_parameter": 1.28, "slope_cm-1_per_GPa": 4.2, "kinetic_energy_and_motion": "O 64%, Cu 36%; stretches Cu–O"}, {"frequency_cm-1": 508, "symmetry": "Eg", "allowed_in": "Raman", "gruneisen_parameter": 1.13, "slope_cm-1_per_GPa": 3.8, "kinetic_energy_and_motion": "O 100%; stretches Cu–O"}, {"frequency_cm-1": 524, "symmetry": "Ag", "allowed_in": "Raman", "gruneisen_parameter": 1.35, "slope_cm-1_per_GPa": 4.6, "kinetic_energy_and_motion": "O 100%"}, {"frequency_cm-1": 551, "symmetry": "Bg", "allowed_in": "Raman", "gruneisen_parameter": 0.8, "slope_cm-1_per_GPa": 2.9, "kinetic_energy_and_motion": "O 100%; stretches Cu–O"}, {"frequency_cm-1": 567, "symmetry": "Au", "allowed_in": "infrared", "gruneisen_parameter": 1.27, "slope_cm-1_per_GPa": 4.7, "kinetic_energy_and_motion": "O 79%, Cu 21%; stretches Cu–O"}, {"frequency_cm-1": 571, "symmetry": "Eu", "allowed_in": "infrared", "gruneisen_parameter": 1.23, "slope_cm-1_per_GPa": 4.6, "kinetic_energy_and_motion": "O 82%, Cu 18%; stretches Cu–O"}, {"frequency_cm-1": 611, "symmetry": "Bu", "allowed_in": "neither Raman nor infrared", "gruneisen_parameter": 1.13, "slope_cm-1_per_GPa": 4.5, "kinetic_energy_and_motion": "O 90%; stretches Cu–O"}], "bulk_modulus_GPa": 153, "percent_change_of_axes_for_1_percent_of_volume": {"a": 0.43, "c": 0.14}}, "ground_state": {"method": "r²SCAN", "program": "dft", "energy_above_hull_meV_per_atom": 0, "magnetic_order": "antiferromagnetic"}, "notes_on_the_results": {"notes": ["A separate calculation of its harmonic spectrum, by frozen waves, found no imaginary mode at its own wavevectors.", "The remaining notes are on the crystal's structure and ground state.", "In its magnetic order, a distortion strains the crystal by up to 1.5% and shifts atoms by up to 0.05 Å, which is averaged out in the structure that is given.", "Without a U, the gap in r²SCAN of a compound with moments on an open d shell can be several times too narrow."]}, "run_times": {"this_property": ["r²SCAN relaxation in a fixed cell, 7 runs (14 atoms, 252 k-points, spin-polarised): from 21 s (1 step) to 97 s (5 steps) on 16 vCPUs, summing to 6.6 min.", "r²SCAN finite-difference Γ-point phonons with their ground state, 3 runs (14 atoms, 252 k-points, spin-polarised): 25 to 31 min each on 16 vCPUs (Intel Xeon), summing to 86 min.", "Together these used 25 vCPU-hours."]}}